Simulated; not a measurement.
{"material": "amorphous SiO₂/largely crystalline HfO₂ with an oxide layer of 75% Sn and 25% Tc", "family": "dipole layers between amorphous silica and largely crystalline hafnia", "design": {"dopant": "Tc", "codopant": "Sn", "share": 75}, "added_cations_1e14_per_cm2": {"Sn": 5.44, "Tc": 1.81}, "method": "Learned potentials made this structure. NEP89 quenched the two films, and PET-MAD relaxed them, and then, with every mass set to 25 u, melted the middle of the stack at 5000 K, held it at 3200 K for 4.5 ps, cooled it to 1400 K in 9 ps and then to 100 K, and relaxed it. r²SCAN at 500 eV (PAW, Γ point, dipole correction) then relaxed it for up to 12 steps, towards 0.12 eV/Å. Atoms tagged 0 stayed where the potentials put them, and those tagged 2 moved as one body. The undoped stacks' and crystalline oxides' values were calculated beforehand in the DFT code, with the same PAW files. A threshold shift is the vacuum step of a blank, which is the same stack with a layer of HfO₂, less this stack's. In trials with Tc alone, no chain of bonds joined the silica to the hafnia in 8 of 11 cells. The shift of such a cell is that of two separate faces with the oxide between them, and not of a bonded gate stack.", "check_against_measurements": "This method missed its check: for six elements, differences between mean shifts were 0.32 V off, where 0.25 was allowed and predicting no change gives 0.44. That supports a large change's direction, and not its size. The other quantities are unchecked. No measured shift was compared for Sn. No measured shift was compared for Tc.", "limits": "There is no silicon channel, gate metal or fixed charge, and the layer was put at the interface by hand. The potentials have no explicit long-range electrostatics. PET-MAD's energies favour large dipoles more than r²SCAN's do, so it probably exaggerates differences between layers. The slab's free faces can set its gap. The melt's height is fixed by an assumed volume for each oxide, which the added thickness mostly repeats.", "note": "This is one small glass. Its step scatters from glass to glass by 0.6 to 1.2 V, depending on the layer, so only the mean of many is a prediction. A state's shares are as the DFT code divides it among the atoms, and another division would give other shares.", "zero_of_the_shifts": "The blank only adds HfO₂ to HfO₂, which should shift nothing, yet its vacuum step lies 0.26 ± 0.05 V from that of the stack with no layer, for an unknown cause. So the zero of these shifts is unsure by about that much, and those from the blank were mostly more negative than the measured ones.", "threshold_shift_of_all_cells_V": {"mean": 0.016, "standard_error": 0.079, "cells": 110, "mean_from_the_stack_with_no_layer": 0.303}, "r2SCAN": {"vacuum_step_hafnia_less_silica_eV": -0.536, "slab_gap_eV": 0.651, "highest_filled_state_shares": {"O": 0.95, "Si": 0.0, "Hf": 0.05, "Sn": 0.0, "Tc": 0.0}, "lowest_empty_state_shares": {"O": 0.48, "Si": 0.01, "Hf": 0.0, "Sn": 0.0, "Tc": 0.5}, "threshold_shift_V": -0.238, "largest_force_left_eV_per_angstrom": 0.46, "dopants": {"Sn": {"effective_coordination_number": 5.37, "oxygen_bond_angstrom": 2.059, "share_of_its_oxygens_on_Si": 0.08, "share_of_its_oxygens_on_Hf": 0.76}, "Tc": {"effective_coordination_number": 3.93, "oxygen_bond_angstrom": 1.732, "share_of_its_oxygens_on_Si": 0.12, "share_of_its_oxygens_on_Hf": 0.12}}, "Si_O_Si_bridges": 44, "oxygens_on_one_Si": 8, "O_O_bonds": 0}, "structure_from_the_learned_potentials": {"cell_angstrom": [10.5, 10.5, 30.0], "elements": "O O O O O O Si O O O O Si O Si O O O O O O Si Si O O O Si O O Si Si O O Si O O O Si Si O O O Si O Si O Si O O O O O Si Si Si O O Si Si O Si O Si O Si O O O Si O O O Si O O O Hf O O O Hf Hf Hf O O O Hf Hf O O O O O O O O O O O Hf O O Hf O Hf O Hf O O Hf Hf O O Hf O O Hf Hf Hf O O O O O Hf Hf Hf O O O O O O Hf O O O Hf Hf O O Hf Hf O O O O Sn O Sn Sn O Sn O O Tc O O O O Sn O O O O O O Tc O O Sn O", "tags": "100011010110110101000100011010111101001101001011100110001101101100100010121122221211212212122221111112212112212121122112222121111212211211122212111111111111111111111111111", "positions_angstrom": [[0.412, 4.572, 9.924], [0.661, 9.747, 8.111], [6.392, 0.08, 5.847], [7.056, 6.276, 7.736], [9.167, 0.77, 11.649], [6.641, 4.289, 9.52], [3.548, 4.322, 8.358], [1.136, 0.178, 12.578], [1.014, 5.761, 5.488], [1.999, 9.185, 10.64], [4.477, 8.733, 15.734], [2.032, 4.522, 5.787], [3.897, 5.999, 12.274], [7.003, 9.368, 9.832], [0.21, 8.219, 5.993], [8.689, 2.068, 9.385], [8.786, 9.761, 6.836], [3.637, 5.308, 9.65], [6.623, 9.384, 8.261], [3.448, 2.837, 9.006], [7.683, 5.137, 8.667], [4.637, 6.161, 13.712], [4.848, 4.446, 7.389], [6.923, 8.059, 5.911], [3.56, 4.6, 5.136], [10.345, 6.022, 9.444], [4.95, 3.736, 11.383], [0.083, 6.417, 7.9], [1.597, 10.184, 9.408], [8.781, 2.547, 7.861], [8.432, 8.626, 10.029], [2.413, 3.978, 11.573], [1.958, 9.275, 12.286], [5.448, 7.608, 13.585], [0.452, 0.403, 5.733], [0.267, 2.723, 11.891], [10.4, 6.648, 6.29], [6.131, 1.59, 6.414], [0.301, 7.091, 10.541], [7.508, 5.143, 15.259], [1.228, 3.154, 5.338], [0.83, 4.158, 11.473], [7.602, 1.926, 6.973], [0.953, 1.858, 6.299], [9.111, 7.358, 12.618], [5.069, 4.354, 5.782], [8.681, 5.923, 9.717], [6.119, 8.395, 10.808], [7.382, 2.75, 11.528], [2.431, 1.623, 6.909], [10.278, 2.245, 7.354], [0.249, 1.134, 11.596], [8.025, 1.487, 10.749], [3.51, 1.493, 8.101], [5.62, 2.829, 5.462], [5.017, 1.381, 7.567], [4.653, 8.984, 14.091], [6.507, 4.044, 11.138], [8.871, 6.285, 5.803], [3.738, 4.784, 11.209], [0.803, 0.924, 10.084], [7.275, 6.494, 6.145], [6.937, 5.434, 11.808], [0.108, 6.956, 12.186], [2.263, 4.556, 7.399], [8.531, 4.134, 7.729], [6.907, 0.403, 10.362], [10.399, 9.663, 6.666], [6.222, 5.468, 5.39], [3.064, 0.186, 8.91], [3.854, 6.209, 15.097], [7.186, 9.444, 6.726], [4.988, 9.338, 20.724], [4.027, 10.256, 24.852], [2.259, 7.733, 16.698], [8.164, 6.591, 16.699], [9.264, 2.61, 22.851], [7.524, 7.816, 24.807], [7.53, 10.259, 24.855], [5.775, 3.857, 24.435], [6.06, 0.224, 19.684], [7.526, 1.199, 23.33], [0.933, 5.44, 18.399], [7.304, 1.182, 21.165], [4.025, 2.563, 24.802], [2.084, 5.597, 20.142], [4.03, 6.443, 23.329], [9.277, 0.079, 23.041], [9.453, 2.992, 14.118], [4.024, 5.006, 24.86], [4.711, 2.474, 15.954], [2.27, 2.603, 22.849], [0.53, 5.003, 24.864], [9.272, 7.857, 22.849], [5.779, 0.08, 23.037], [0.253, 3.254, 16.584], [5.162, 0.347, 17.943], [2.338, 10.441, 19.7], [2.229, 2.137, 20.577], [3.423, 4.012, 20.731], [0.158, 9.443, 17.654], [5.779, 9.108, 24.427], [5.772, 2.607, 22.847], [5.214, 3.375, 21.038], [7.525, 5.008, 24.864], [9.422, 7.686, 20.731], [8.68, 3.22, 19.707], [0.52, 2.561, 24.805], [9.274, 3.858, 24.439], [5.916, 7.277, 20.032], [5.778, 5.328, 23.045], [4.159, 1.528, 21.149], [7.527, 6.446, 23.335], [0.448, 6.409, 21.223], [4.313, 7.946, 18.748], [2.28, 9.105, 24.427], [0.53, 6.44, 23.332], [7.67, 7.232, 11.303], [0.523, 1.293, 21.279], [2.286, 7.852, 22.843], [7.519, 2.565, 24.807], [4.034, 7.814, 24.8], [9.278, 5.331, 23.052], [3.163, 8.664, 20.331], [4.026, 1.194, 23.327], [3.963, 7.015, 16.952], [0.106, 1.664, 18.719], [6.139, 5.021, 20.359], [1.019, 3.796, 20.259], [0.535, 7.811, 24.799], [7.002, 8.92, 19.396], [2.278, 5.325, 23.042], [9.278, 9.11, 24.432], [2.547, 0.448, 16.284], [7.841, 8.535, 16.613], [0.528, 10.252, 24.858], [9.178, 1.242, 20.358], [0.622, 7.326, 17.604], [5.967, 4.253, 17.043], [2.275, 0.077, 23.038], [0.526, 1.193, 23.332], [2.276, 3.857, 24.435], [10.001, 6.712, 16.128], [5.779, 7.856, 22.843], [9.261, 7.412, 18.697], [8.779, 4.865, 17.766], [8.646, 9.391, 18.194], [3.366, 9.191, 13.091], [7.158, 4.347, 18.777], [4.196, 3.348, 17.735], [9.863, 0.756, 15.648], [4.522, 0.365, 16.107], [1.751, 7.564, 19.437], [6.803, 2.518, 14.23], [9.489, 2.399, 15.675], [1.164, 7.97, 12.834], [5.282, 10.488, 14.268], [5.353, 4.677, 13.967], [5.701, 2.751, 19.151], [1.513, 0.438, 17.925], [9.5, 9.639, 20.258], [6.635, 6.418, 18.265], [7.928, 2.644, 16.42], [0.355, 5.361, 12.462], [2.713, 2.294, 18.522], [7.664, 6.894, 21.148], [6.344, 3.765, 15.211], [3.878, 6.721, 21.036], [3.617, 5.229, 18.079], [10.34, 3.762, 18.586], [7.978, 0.689, 18.704]]}, "structure_after_r2SCAN": {"cell_angstrom": [10.5, 10.5, 30.0], "elements": "O O O O O O Si O O O O Si O Si O O O O O O Si Si O O O Si O O Si Si O O Si O O O Si Si O O O Si O Si O Si O O O O O Si Si Si O O Si Si O Si O Si O Si O O O Si O O O Si O O O Hf O O O Hf Hf Hf O O O Hf Hf O O O O O O O O O O O Hf O O Hf O Hf O Hf O O Hf Hf O O Hf O O Hf Hf Hf O O O O O Hf Hf Hf O O O O O O Hf O O O Hf Hf O O Hf Hf O O O O Sn O Sn Sn O Sn O O Tc O O O O Sn O O O O O O Tc O O Sn O", "tags": "100011010110110101000100011010111101001101001011100110001101101100100010121122221211212212122221111112212112212121122112222121111212211211122212111111111111111111111111111", "positions_angstrom": [[0.446, 4.614, 9.948], [0.661, 9.747, 8.111], [6.392, 0.08, 5.847], [7.056, 6.276, 7.736], [9.147, 0.887, 11.643], [6.616, 4.357, 9.546], [3.548, 4.322, 8.358], [1.05, 0.231, 12.547], [1.014, 5.761, 5.488], [1.907, 9.214, 10.605], [4.075, 9.232, 15.684], [2.032, 4.522, 5.787], [3.85, 6.417, 12.036], [7.014, 9.369, 9.824], [0.21, 8.219, 5.993], [8.649, 2.089, 9.385], [8.786, 9.761, 6.836], [3.617, 5.373, 9.588], [6.623, 9.384, 8.261], [3.448, 2.837, 9.006], [7.683, 5.137, 8.667], [4.263, 6.684, 13.582], [4.848, 4.446, 7.389], [6.923, 8.059, 5.911], [3.56, 4.6, 5.136], [10.358, 6.042, 9.446], [4.93, 3.999, 11.465], [0.083, 6.417, 7.9], [1.573, 10.233, 9.385], [8.781, 2.547, 7.861], [8.476, 8.688, 9.995], [2.439, 4.217, 11.657], [1.874, 9.355, 12.233], [5.323, 7.963, 13.703], [0.452, 0.403, 5.733], [0.354, 2.788, 11.916], [10.4, 6.648, 6.29], [6.131, 1.59, 6.414], [0.254, 7.125, 10.555], [7.106, 5.596, 15.05], [1.228, 3.154, 5.338], [0.853, 4.249, 11.512], [7.602, 1.926, 6.973], [0.953, 1.858, 6.299], [9.109, 7.474, 12.633], [5.069, 4.354, 5.782], [8.696, 5.925, 9.699], [6.168, 8.348, 10.786], [7.272, 2.756, 11.504], [2.431, 1.623, 6.909], [10.278, 2.245, 7.354], [0.228, 1.22, 11.557], [7.965, 1.518, 10.738], [3.51, 1.493, 8.101], [5.62, 2.829, 5.462], [5.017, 1.381, 7.567], [4.486, 9.364, 14.08], [6.502, 4.126, 11.167], [8.871, 6.285, 5.803], [3.726, 5.028, 11.183], [0.795, 0.995, 10.05], [7.275, 6.494, 6.145], [7.062, 5.455, 11.864], [0.092, 7.021, 12.208], [2.263, 4.556, 7.399], [8.531, 4.134, 7.729], [6.882, 0.391, 10.381], [10.399, 9.663, 6.666], [6.222, 5.468, 5.39], [3.064, 0.186, 8.91], [3.252, 6.832, 14.778], [7.186, 9.444, 6.726], [4.175, 10.078, 20.4], [3.183, 11.046, 24.562], [1.662, 8.198, 16.474], [7.503, 7.421, 16.481], [8.42, 3.399, 22.561], [6.68, 8.606, 24.517], [6.685, 11.048, 24.565], [4.931, 4.647, 24.145], [5.29, 1.017, 19.474], [6.682, 1.988, 23.04], [0.276, 6.231, 18.22], [6.526, 1.932, 20.897], [3.181, 3.353, 24.512], [1.211, 6.386, 20.055], [3.186, 7.233, 23.039], [8.432, 0.869, 22.751], [9.095, 3.64, 13.78], [3.18, 5.796, 24.57], [4.167, 2.956, 15.584], [1.426, 3.393, 22.56], [-0.314, 5.793, 24.574], [8.428, 8.647, 22.559], [4.934, 0.87, 22.748], [-0.295, 4.365, 16.273], [4.326, 1.338, 17.743], [1.527, 11.205, 19.391], [1.42, 2.89, 20.278], [2.58, 4.8, 20.436], [-0.556, 10.195, 17.393], [4.935, 9.898, 24.137], [4.928, 3.396, 22.557], [4.364, 4.229, 20.795], [6.681, 5.798, 24.574], [8.594, 8.481, 20.443], [7.906, 4.035, 19.464], [-0.324, 3.351, 24.515], [8.43, 4.648, 24.149], [5.064, 8.1, 19.773], [4.934, 6.117, 22.755], [3.345, 2.325, 20.857], [6.682, 7.236, 23.045], [-0.462, 7.147, 20.964], [3.447, 8.543, 18.526], [1.436, 9.895, 24.137], [-0.314, 7.23, 23.042], [7.761, 7.24, 11.248], [-0.289, 2.057, 20.967], [1.442, 8.642, 22.553], [6.675, 3.355, 24.517], [3.19, 8.604, 24.51], [8.434, 6.121, 22.762], [2.304, 9.449, 20.094], [3.182, 1.984, 23.037], [3.394, 7.462, 16.757], [-0.702, 2.492, 18.332], [5.298, 5.866, 20.065], [0.192, 4.555, 20.036], [-0.309, 8.601, 24.509], [6.163, 9.695, 19.037], [1.434, 6.115, 22.752], [8.433, 9.9, 24.142], [1.994, 0.946, 16.058], [7.156, 9.352, 16.317], [-0.316, 11.042, 24.568], [8.38, 2.065, 20.066], [-0.019, 8.113, 17.342], [5.558, 4.546, 16.806], [1.43, 0.867, 22.748], [-0.319, 1.983, 23.042], [1.432, 4.647, 24.145], [9.315, 7.472, 15.893], [4.935, 8.646, 22.553], [8.462, 8.168, 18.386], [8.05, 5.677, 17.562], [7.904, 10.193, 17.934], [3.309, 9.379, 12.956], [6.416, 5.174, 18.582], [3.63, 3.665, 17.419], [10.017, 1.673, 15.505], [3.946, 0.884, 15.85], [0.86, 8.382, 19.283], [6.356, 2.991, 14.039], [9.237, 3.196, 15.378], [1.169, 8.024, 12.827], [5.002, 10.907, 14.186], [4.866, 5.163, 13.962], [4.987, 3.493, 19.023], [0.77, 1.236, 17.566], [8.686, 10.431, 19.95], [5.742, 7.117, 17.835], [7.656, 3.164, 16.105], [0.302, 5.428, 12.49], [1.898, 3.012, 18.193], [6.847, 7.691, 20.826], [5.97, 4.27, 15.031], [3.026, 7.489, 20.823], [3.176, 5.59, 17.489], [9.608, 4.584, 18.33], [7.166, 1.474, 18.432]]}, "run_times": ["melt and quench of 2 cells with the learned potential PET-MAD, 64 runs (171 atoms): 4,347 to 7,940 s each on 4 vCPUs (AMD EPYC).", "r²SCAN relaxation, 126 runs (171 atoms): 133 to 1,594 s each on 16 vCPUs (AMD EPYC, Intel Xeon).", "HSE06 single point, 4 runs (171 atoms): 742 to 1,314 s each on 16 vCPUs (AMD EPYC)."]}